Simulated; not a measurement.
{"formula": "ZrTeSeS", "space_group": "P2_1/m", "property": "phonon spectrum", "method": {"name": "harmonic phonons by finite displacements in r²SCAN+rVV10", "program": "The DFT code for the forces and phonopy 4.13 for the interpolation, with our own scripts for the force constants and sums", "known_error": "In our tests on crystals that r²SCAN makes metals without moments, the entropy at 298 K was typically 2% from the measured one and at worst 13% too low (13 crystals), the highest optical frequency at Γ, without any longitudinal shift, typically 4% and at worst 14% (14), and the zone's boundary wasn't tested."}, "notes": ["The force constants are from frozen waves at 8 distinct wavevectors, on a superlattice that is at least 7 Å across. The softest waves were calculated again with more k-points.", "The electrons are smeared by 0.15 eV, which weakens any anomaly that comes from the Fermi surface.", "The sums over the modes are given whether or not the crystal survives to each temperature, and leave out anharmonicity, thermal expansion and the electrons' part.", "The k-points can move a metal's low modes far: in our tests a denser mesh raised one by half in one metal, and made a large imaginary one real in another.", "An instability that the Fermi surface causes between the calculated wavevectors could be missed, as could a weak one to a uniform strain.", "The Debye temperature is that of a Debye spectrum with the same mean frequency, and can lie far from the usual one, which rests on the sound waves.", "The dispersion's lines are in the reciprocal axes of the conventional cell, and run from Γ up to the wave that doubles the primitive cell. A point with * is interpolated, which is least sure for the lowest branches, and can make a real mode imaginary. On a superlattice under 10 Å across, a low mode with * can be off by half or more, as one was in our test of HfVGe.", "Wavevectors q are in the reciprocal axes of the conventional cell.", "The values leave out spin–orbit coupling."], "caution": "Some of these results are doubtful; see the notes after them.", "structure": {"cell": {"a": 5.348, "b": 3.793, "c": 10.307, "beta": 110.14}, "sites": [["Zr", "2e", 0.1514, 0.25, 0.3605], ["Te", "2e", 0.2103, 0.25, 0.8473], ["Se", "2e", 0.7045, 0.25, 0.7935], ["S", "2e", 0.725, 0.25, 0.455]], "relaxed_in": "r²SCAN+rVV10", "starting_structure": "a calculated one from the Open Quantum Materials Database"}, "values": {"has_imaginary_modes": false, "highest_frequency_cm-1": 330, "optical_frequencies_at_gamma_cm-1": [46, 47, 53, 73, 82, 83, 102, 148, 154, 168, 170, 171, 187, 208, 234, 236, 240, 247, 263, 296, 322], "frequencies_at_zone_boundary_cm-1": {"q = (0, 0, 1/2)": [17, 22, 34, 44, 45, 52, 72, 76, 76, 99, 147, 155, 168, 168, 170, 186, 208, 234, 237, 240, 247, 263, 296, 330], "q = (1/2, 0, 1/2)": [49, 52, 60, 67, 69, 70, 78, 85, 112, 120, 158, 162, 169, 170, 183, 204, 236, 241, 243, 254, 263, 269, 306, 306], "q = (1/2, 0, 0)": [50, 53, 57, 61, 73, 75, 77, 80, 112, 123, 158, 162, 169, 170, 184, 204, 236, 241, 244, 254, 263, 266, 305, 308], "q = (0, 1/2, 0)": [53, 53, 87, 87, 99, 99, 103, 103, 135, 135, 152, 152, 177, 177, 184, 184, 220, 220, 233, 233, 280, 280, 301, 301], "q = (0, 1/2, 1/2)": [53, 53, 91, 91, 97, 97, 101, 101, 135, 135, 152, 152, 178, 178, 183, 183, 220, 220, 233, 233, 280, 280, 302, 302], "q = (1/2, 1/2, 0)": [83, 83, 93, 93, 97, 97, 106, 106, 148, 148, 156, 156, 176, 176, 200, 200, 219, 219, 257, 257, 294, 294, 297, 297], "q = (1/2, 1/2, 1/2)": [83, 83, 95, 95, 95, 95, 106, 106, 148, 148, 157, 157, 176, 176, 200, 200, 219, 219, 257, 257, 294, 294, 297, 297]}, "dispersion_cm-1": {"(ζ, 0, 0)": {"ζ = 0": [0, 0, 0, 46, 47, 53, 73, 82, 83, 102, 148, 154, 168, 170, 171, 187, 208, 234, 236, 240, 247, 263, 296, 322], "ζ = 1/8*": [11, 18, 41, 48, 55, 61, 73, 80, 84, 102, 150, 155, 169, 170, 179, 186, 213, 236, 239, 241, 246, 263, 296, 321], "ζ = 1/4*": [30, 33, 51, 59, 68, 72, 80, 85, 87, 104, 154, 157, 170, 173, 181, 192, 225, 238, 244, 245, 250, 263, 296, 318], "ζ = 3/8*": [44, 48, 54, 60, 71, 73, 81, 86, 105, 116, 157, 160, 170, 173, 182, 201, 237, 238, 242, 254, 259, 264, 300, 313], "ζ = 1/2": [50, 53, 57, 61, 73, 75, 77, 80, 112, 123, 158, 162, 169, 170, 184, 204, 236, 241, 244, 254, 263, 266, 305, 308]}, "(0, ζ, 0)": {"ζ = 0": [0, 0, 0, 46, 47, 53, 73, 82, 83, 102, 148, 154, 168, 170, 171, 187, 208, 234, 236, 240, 247, 263, 296, 322], "ζ = 1/8*": [20, 25, 45, 54, 63, 66, 79, 89, 94, 99, 150, 159, 165, 172, 176, 184, 210, 227, 231, 251, 253, 261, 296, 318], "ζ = 1/4*": [43, 49, 52, 75, 76, 90, 92, 98, 113, 115, 153, 164, 164, 171, 182, 185, 215, 216, 226, 255, 265, 266, 295, 310], "ζ = 3/8*": [52, 53, 78, 83, 88, 95, 98, 111, 128, 132, 153, 158, 168, 171, 186, 190, 211, 221, 226, 245, 276, 276, 298, 303], "ζ = 1/2": [53, 53, 87, 87, 99, 99, 103, 103, 135, 135, 152, 152, 177, 177, 184, 184, 220, 220, 233, 233, 280, 280, 301, 301]}, "(0, 0, ζ)": {"ζ = 0": [0, 0, 0, 46, 47, 53, 73, 82, 83, 102, 148, 154, 168, 170, 171, 187, 208, 234, 236, 240, 247, 263, 296, 322], "ζ = 1/8*": [6, 8, 12, 46, 47, 53, 73, 81, 83, 101, 148, 154, 168, 170, 171, 187, 208, 234, 236, 240, 247, 263, 296, 323], "ζ = 1/4*": [12, 15, 22, 45, 47, 52, 73, 79, 81, 100, 147, 155, 168, 170, 170, 187, 209, 234, 236, 240, 247, 263, 296, 326], "ζ = 3/8*": [16, 20, 31, 44, 46, 52, 72, 77, 78, 99, 147, 155, 168, 169, 170, 186, 209, 234, 237, 240, 247, 263, 296, 329], "ζ = 1/2": [17, 22, 34, 44, 45, 52, 72, 76, 76, 99, 147, 155, 168, 168, 170, 186, 208, 234, 237, 240, 247, 263, 296, 330]}}, "density_of_states": {"bin_width_cm-1": 20, "percent_of_modes": [0, 1, 5, 10, 13, 7, 4, 8, 11, 6, 4, 8, 7, 5, 7, 4, 0]}, "mean_frequency_cm-1": 166, "mean_frequency_by_element_cm-1": {"Zr": 166, "Te": 104, "Se": 146, "S": 249}, "debye_temperature_of_the_mean_frequency_K": 318, "widest_gap_cm-1": 0, "zero_point_energy_meV_per_atom": 30.9, "vibrational_free_energy_meV_per_atom": {"50 K": 30, "100 K": 26, "200 K": 6, "298 K": -25, "600 K": -164, "1000 K": -406}, "vibrational_entropy_J_per_K_mol_atoms": {"50 K": 4.3, "100 K": 12.5, "200 K": 25.7, "298 K": 34.8, "600 K": 51.6, "1000 K": 64.3}, "isochoric_heat_capacity_J_per_K_mol_atoms": {"50 K": 7.8, "100 K": 15.8, "200 K": 21.8, "298 K": 23.4, "600 K": 24.5, "1000 K": 24.8}, "isochoric_specific_heat_at_298_K_J_per_g_K": 0.284, "mean_on_site_force_constant_N_per_m": {"Zr": 171, "Te": 99, "Se": 120, "S": 123}, "rms_displacement_along_one_axis_at_298_K_Å": {"Zr": 0.088, "Te": 0.102, "Se": 0.104, "S": 0.089}, "rms_displacement_along_one_axis_at_0_K_Å": {"Zr": 0.038, "Te": 0.04, "Se": 0.044, "S": 0.049}, "rms_displacement_by_axis_at_298_K_Å": {"Zr": {"a": 0.089, "b": 0.075, "c": 0.096}, "Te": {"a": 0.098, "b": 0.104, "c": 0.108}, "Se": {"a": 0.082, "b": 0.111, "c": 0.107}, "S": {"a": 0.09, "b": 0.084, "c": 0.091}}}, "ground_state": {"method": "r²SCAN+rVV10", "program": "dft", "energy_above_hull_meV_per_atom": 53, "magnetic_order": "none"}, "notes_on_the_results": {"notes": ["The zone's boundary is listed only where a wave doubles the cell. The softest mode there has 38% of its kinetic energy on Te, 28% on Zr and 24% on Se, and moves the atoms mostly along a.", "The spectrum has no gap wider than 6 cm⁻¹.", "The displacements are rough, since they rest on long waves that slide layers, chains or molecules past one another.", "It's calculated as a metal, without LO–TO splitting, so if the real crystal has a gap, the top of each band of modes may be too low.", "The remaining notes are on the crystal's structure and ground state.", "The crystal's relaxation moved far from the starting structure.", "The ground state's bands, in r²SCAN+rVV10, touch or overlap only slightly, and that functional can close a real gap."]}, "run_times": {"this_property": ["r²SCAN+rVV10 single point, 74 runs: from 15 s (8 atoms, 480 k-points) to 2.4 min (16 atoms, 576 k-points) on 16 vCPUs, summing to 80 min.", "phonopy, phonon spectrum and thermal properties from given force constants (8 atoms): 2 s on 4 vCPUs (AMD EPYC).", "phonopy, phonon density of states from given force constants (8 atoms): 1 s on 4 vCPUs (AMD EPYC).", "phonopy, phonon dispersion from given force constants (8 atoms): 1 s on 4 vCPUs (AMD EPYC).", "Together these used 21 vCPU-hours."]}}